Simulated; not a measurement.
{"formula": "V3Ga", "space_group": "Pm-3n", "property": "the elastic constants, and the bulk, shear and Young's moduli, in a hybrid", "method": {"name": "small strains in a hybrid, starting from the crystal as relaxed in B3LYP", "program": "dft", "run_in": "B3LYP", "in_general": "The crystal is strained slightly along each independent direction, in the hybrid that relaxed it and its own magnetic order. Each cell's atoms are relaxed on a coarse k-mesh, and r²SCAN's change of stress on a fine one corrects for that, except in a magnetic or correlated insulator, or where a strain nearly closes r²SCAN's gap. The moduli are Hill's means at 0 K. The DFT code relaxes the crystal and each strained cell's atoms, and gives the stresses. Our own scripts combine them and fit the constants.", "caveats": ["Those differ slightly, which adds to the error of any difference between the runs, and can by itself fail a check."]}, "caution": "Some of these results are doubtful; see the notes after them.", "values": {"bulk_modulus_in_GPa": 113, "shear_modulus_in_GPa": 68, "Young's_modulus_in_GPa": 169}, "structure": {"cell": {"a": 4.921}, "sites": [["V", "6c", 0.25, 0, 0.5], ["Ga", "2a", 0, 0, 0]], "relaxed_in": "B3LYP", "starting_structure": "a calculated one from the Materials Project"}, "notes_on_the_results": {"notes": ["The DFT code strained the relaxed crystal in B3LYP. Its largest moment is 1.70 μB. Its stresses are corrected for a coarse k-mesh by runs of r²SCAN. r²SCAN has next to no gap there, so a second coarse mesh checks that correction. With unscreened exchange a metal's shear constants may be further off. HSE06 is poor for d metals. In a magnetic alloy or element, B3LYP has several states of the d orbitals, and one of lower symmetry may lie below this one. In our tests in HSE06 one did in four of eight such metals, by 0.04 to 0.21 eV per atom.", "Elastic constants in GPa (atoms relaxed under strains of about 2%, averaged over magnetic domains): C₁₁ = 204, C₁₂ = 67.8, C₄₄ = 67.2.", "A polycrystal, by Hill's mean: bulk modulus 113 GPa, shear modulus 67.6 GPa, Young's modulus 169 GPa, Poisson's ratio 0.25.", "With 175 k-points on the coarse mesh in place of 108, the bulk and shear moduli are 113 and 67.0 GPa, and single strains' stiffnesses move by up to 4%.", "Held at B3LYP's lattice and not its own, and with its atoms relaxed, r²SCAN gives a bulk modulus of 99.2 GPa and a shear modulus of 64.2 GPa."], "on_the_method": {"caveats": ["The DFT code strained the relaxed crystal in B3LYP. Its largest moment is 1.70 μB. Its stresses are corrected for a coarse k-mesh by runs of r²SCAN.", "With 175 k-points on the coarse mesh in place of 108, the bulk and shear moduli are 113 and 67.0 GPa, and single strains' stiffnesses move by up to 4%.", "r²SCAN has next to no gap there, so a second coarse mesh checks that correction. With unscreened exchange a metal's shear constants may be further off. HSE06 is poor for d metals. In a magnetic alloy or element, B3LYP has several states of the d orbitals, and one of lower symmetry may lie below this one. In our tests in HSE06 one did in four of eight such metals, by 0.04 to 0.21 eV per atom."]}}, "run_times": {"this_calculation": ["r²SCAN relaxation in a fixed cell for the elastic constants, 5 runs (8 atoms, 14×14×14 k-mesh, spin-polarised): from 2.3 min (3 steps) to 15 min (8 steps) on 16 vCPUs (AMD EPYC), summing to 53 min.", "B3LYP relaxation in a fixed cell for the elastic constants, 5 runs (8 atoms, 108 k-points, spin-polarised): from 8.5 min (3 steps) to 19 min (4 steps) on 16 vCPUs, summing to 72 min.", "r²SCAN single point for the elastic constants, 9 runs (8 atoms, spin-polarised): from 12 s (108 k-points) to 21 s (175 k-points) on 4 vCPUs (AMD EPYC), summing to 2.5 min.", "r²SCAN single point for the elastic constants, 5 runs (8 atoms, 14×14×14 k-mesh, spin-polarised): 59 s to 2.8 min each on 16 vCPUs (AMD EPYC), summing to 11 min.", "B3LYP single point for the elastic constants, 3 runs (8 atoms, 175 k-points, spin-polarised): 12 to 17 min each on 16 vCPUs (AMD EPYC), summing to 42 min.", "B3LYP single point for the elastic constants (8 atoms, 175 k-points, spin-polarised): 1.7 min on 16 vCPUs (AMD EPYC).", "Together these used 48 vCPU-hours."]}}